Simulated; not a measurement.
{"reaction": "Mo(OEt)5 → MoH(OEt)4 + MeCHO", "what": "β-Hydride elimination from OEt in pentaethoxomolybdenum, in the gas", "ligands": {"OEt": "ethoxo"}, "about": "Each species is calculated as one uncharged molecule in vacuum, in its lowest form found, whatever its form in a real solid, liquid or vapour. Molecules are chosen to fill series, and some have never been made.", "series": ["β-Hydride elimination from OEt in M(OEt)5, in the gas", "β-Hydride elimination from X in MoX5, in the gas"], "method": {"program": "The DFT code, in Gaussian basis sets, with all electrons and scalar relativity (X2C).", "structures": "Shapes, conformers and spins were searched with the learned potential OrbMol-v2. The lowest few of each spin were then relaxed in PBE0-D3(BJ), which also gave the harmonic vibrations. That used x2c-TZVPPall on C and H, and the energies' basis on other atoms.", "energies": "Single points on those structures, each with a search for lower electronic states, in x2c-TZVPPall (quadruple zeta from K on) with added diffuse functions, and with no counterpoise correction. Open shells are unrestricted, and so is a singlet where that lowers it. Each species has the spin that is lowest in ωB97M-V, which is the main method. ωB97M(2) is a double hybrid. Its second-order term can fail badly for a partly filled d shell, above all in the first row.", "thermal_terms": "An ideal gas at 1 bar, of rigid rotors with PBE0-D3(BJ)'s unscaled harmonic vibrations. The entropy of modes under about 100 cm⁻¹ is damped by Grimme's formula. Only one conformer counts, so entropies and free energies of floppy molecules are rough. All the methods share these terms, and the spin–orbit shift.", "charges_and_bond_orders": "Intrinsic charges and spin populations come from the DFT code's own form of intrinsic atomic orbitals, and bond orders are Wiberg–Mayer indices in similar orbitals.", "spin_orbit_coupling": "Its shift is that of self-consistent two-component PBE0, in a triple-zeta basis with spin–orbit core potentials on heavy atoms. A light degenerate radical has its first-order lowering instead, and a free F, Cl or Br atom has its hydride's shift plus that lowering (an atom's from the DFT code's built-in PBE atom)."}, "check_against_measurements": "This kind of step is unchecked, as the check had no such case. On 16 measured enthalpies of reductive elimination (of H2, CH4, SiH4 or a halogen, mostly from groups 13 and 14), ωB97M-V is off by a mean of 11 kJ/mol (3.7%), and passes the marks that were set beforehand.", "check_of_the_search": "Of 139 random reactions that were searched again, with 2.5 times the effort and other random starts, 0 of 263 species and 2 of 32 saddles came out over 4 kJ/mol lower. The largest fall in a barrier was 41 kJ/mol (13%). The reaction enthalpies moved by a mean of 0.1 kJ/mol (0.04%). That leaves out 1 whose repeat hadn't ended.", "products_less_reactants": {"enthalpy_at_298_K_kJ_per_mol": {"ωB97M-V": 167.4, "PBE0-D3(BJ)": 175.5, "r²SCAN-D4": 181.0, "ωB97M(2)": 177.5}, "agreement": "The 4 values agree on its sign. They span 14 kJ/mol, or 8% of ωB97M-V's.", "its_parts_kJ_per_mol": {"ωB97M-V electronic energy": 185.9, "spin–orbit shift": 0.0, "PBE0-D3(BJ) zero-point energy": -19.9, "heating to 298 K": 1.5}, "PBE0-D3(BJ)_entropy_at_298_K_J_per_mol_K": 185, "ωB97M-V_Gibbs_energy_at_1_bar_kJ_per_mol": {"298 K": 112, "500 K": 73, "700 K": 34}, "D3(BJ)_dispersion's_part_of_PBE0's_value_kJ_per_mol": 16.4}, "barrier": {"path": "One step, in the reactant's spin, in which a hydrogen moves from the ligand's β carbon to the centre, through a four-membered ring. No other mechanism was searched, and one may be faster.", "search": "It's the lowest found in 48 tries with the learned potential OrbMol-v2, refined in PBE0-D3(BJ). Only the potential's own saddle, which lies close by, was followed downhill to both sides.", "check_against_measurements": "This reaction counts as unchecked, as the check had too few cases like it. A check on 9 measured activation energies (of β-hydride elimination from alkyls of B, Al and Ga, and of the decay of SiH4, Si2H6 and GeH4) missed its marks, as only 5 gave a saddle in PBE0. With ωB97M-V added for such saddles, 9 of the same cases give one, and ωB97M-V is off by a mean of 10 kJ/mol (6.3%), and most on Si2H6, whose saddle lies under its products. Its changes between like molecules are 83% off, and too few are clear for a verdict.", "from_the_separate_reactants_to_the_saddle_without_tunnelling": {"enthalpy_at_298_K_kJ_per_mol": {"ωB97M-V": 168.1, "PBE0-D3(BJ)": 176.9, "r²SCAN-D4": 172.5, "ωB97M(2)": 176.2}, "agreement": "The 4 values agree on its sign. They span 9 kJ/mol, or 5% of ωB97M-V's.", "its_parts_kJ_per_mol": {"ωB97M-V electronic energy": 185.0, "spin–orbit shift": 0.0, "PBE0-D3(BJ) zero-point energy": -16.7, "heating to 298 K": -0.1}, "PBE0-D3(BJ)_entropy_at_298_K_J_per_mol_K": -4, "ωB97M-V_Gibbs_energy_at_1_bar_kJ_per_mol": {"298 K": 169, "500 K": 169, "700 K": 169}, "D3(BJ)_dispersion's_part_of_PBE0's_value_kJ_per_mol": -5.5}, "saddle_in_PBE0-D3(BJ)": {"imaginary_wavenumber_cm⁻¹": 124, "breaking": [{"bond": "C–H", "length_Å": 2.029, "order": 0.1}, {"bond": "Mo–O", "length_Å": 2.511, "order": 0.16}], "forming": [{"bond": "Mo–H", "length_Å": 1.739, "order": 0.66}], "moving_hydrogen's_intrinsic_charge_e": -0.24, "centre's_intrinsic_charge_e": 1.59, "atoms_Å": "Mo 0.000 0.000 0.000; C -1.704 -3.288 0.446; C -2.259 -1.889 0.339; O -1.407 -1.073 -0.443; H -2.377 -3.911 1.039; H -1.595 -3.738 -0.541; H -0.728 -3.275 0.934; H -3.234 -1.889 -0.156; H -2.367 -1.432 1.327; C 1.393 -2.048 2.897; C 2.000 -0.970 2.028; O 1.442 -0.982 0.738; H 1.525 -3.031 2.443; H 0.327 -1.862 3.035; H 1.873 -2.059 3.879; H 3.079 -1.127 1.918; H 1.856 0.013 2.482; C -0.231 2.072 3.448; C -1.178 1.461 2.436; O -0.594 0.366 1.796; H 0.049 1.332 4.200; H 0.682 2.417 2.960; H -0.702 2.918 3.954; H -1.494 2.217 1.704; H -2.086 1.115 2.947; C 1.306 -2.259 -2.506; C 1.881 -0.902 -2.159; O 0.896 -0.021 -1.681; H 0.905 -2.744 -1.615; H 0.502 -2.162 -3.238; H 2.082 -2.903 -2.926; H 2.658 -1.011 -1.394; H 2.338 -0.448 -3.045; C 1.381 3.129 -1.369; C 1.122 2.653 0.016; O 1.733 1.734 0.544; H 0.484 3.568 -1.805; H 2.143 3.914 -1.301; H 1.753 2.313 -1.985; H -0.567 1.600 -0.378; H 0.443 3.278 0.625"}}, "rates": {"method": "Transition-state theory for this one path, with no tunnelling or recrossing. It's capped where the step or its reverse would outrun the collisions of hard spheres 5 Å across. It's the forward rate alone, in the high-pressure limit, so a small molecule at a reactor's pressure can be far slower, and a surface far faster. The rates aren't checked against measurements, and an error of 10 kJ/mol changes one 8-fold at 300 °C. The methods share their entropies, whose error can be tenfold too, and isn't in the spread.", "200 °C": {"log10_of_the_rate_per_s": {"ωB97M-V": -5.7, "PBE0-D3(BJ)": -6.6, "r²SCAN-D4": -6.2, "ωB97M(2)": -6.6}, "spread_across_methods_in_powers_of_ten": 1.0, "in_ωB97M-V": {"set_by": "the saddle", "ΔH_kJ_per_mol": 168, "log10_of_the_prefactor_of_exp(−ΔH/RT)_per_s": 12.9}}, "300 °C": {"log10_of_the_rate_per_s": {"ωB97M-V": -2.3, "PBE0-D3(BJ)": -3.1, "r²SCAN-D4": -2.7, "ωB97M(2)": -3.1}, "spread_across_methods_in_powers_of_ten": 0.8, "in_ωB97M-V": {"set_by": "the saddle", "ΔH_kJ_per_mol": 168, "log10_of_the_prefactor_of_exp(−ΔH/RT)_per_s": 13.0}}, "400 °C": {"log10_of_the_rate_per_s": {"ωB97M-V": 0.1, "PBE0-D3(BJ)": -0.6, "r²SCAN-D4": -0.3, "ωB97M(2)": -0.6}, "spread_across_methods_in_powers_of_ten": 0.7, "in_ωB97M-V": {"set_by": "the saddle", "ΔH_kJ_per_mol": 168, "log10_of_the_prefactor_of_exp(−ΔH/RT)_per_s": 13.1}}}, "species": [{"species": "Mo(OEt)5", "name": "pentaethoxomolybdenum", "formula": "C10H25MoO5", "spin": "doublet", "⟨S²⟩_in_ωB97M-V": 0.754, "starts_relaxed": {"by the learned potential": 60, "by DFT, until clearly higher": 2}, "in_PBE0-D3(BJ)": {"bonds_to_the_centre": [{"ligand": "OEt", "count": 2, "distances_Å": {"Mo–O": 1.88}, "bond_order": 0.9, "relaxed_force_constant_N_per_m": 349, "ligand's_intrinsic_charge_e": -0.34}, {"ligand": "OEt", "count": 1, "distances_Å": {"Mo–O": 1.926}, "bond_order": 0.8, "relaxed_force_constant_N_per_m": 304, "ligand's_intrinsic_charge_e": -0.4}, {"ligand": "OEt", "count": 1, "distances_Å": {"Mo–O": 1.845}, "bond_order": 0.95, "relaxed_force_constant_N_per_m": 385, "ligand's_intrinsic_charge_e": -0.29}, {"ligand": "OEt", "count": 1, "distances_Å": {"Mo–O": 1.916}, "bond_order": 0.82, "relaxed_force_constant_N_per_m": 322, "ligand's_intrinsic_charge_e": -0.38}], "angles_degrees": {"O–Mo–O": [86, 87, 88, 94, 97, 117, 120, 123, 169]}, "centre's_charge_e": {"intrinsic": 1.74, "Bader": 2.59}, "centre's_intrinsic_spin_population": 0.91, "dipole_moment_D": 1.31, "highest_filled_level_eV": -5.5, "orbital_gap_eV": 3.5, "zero_point_energy_kJ_per_mol": 925.9, "entropy_at_298_K_J_per_mol_K": 672, "strongest_harmonic_infrared_bands_[cm⁻¹,km/mol]": [[580, 306], [1092, 664], [1121, 245], [1128, 240], [3127, 182]], "atoms_Å": "Mo 0.000 0.000 0.000; C -3.507 -1.308 -0.780; C -2.211 -1.298 -1.556; O -1.430 -0.173 -1.208; H -4.130 -2.150 -1.091; H -3.309 -1.405 0.289; H -4.065 -0.385 -0.947; H -1.648 -2.216 -1.372; H -2.408 -1.221 -2.630; C -1.305 -3.045 2.071; C 0.034 -2.633 1.498; O -0.131 -1.895 0.316; H -1.877 -3.622 1.341; H -1.882 -2.161 2.347; H -1.168 -3.658 2.964; H 0.626 -3.524 1.257; H 0.591 -2.052 2.241; C 0.957 1.986 2.953; C -0.393 1.406 2.602; O -0.259 0.213 1.852; H 1.563 1.256 3.494; H 1.488 2.281 2.046; H 0.838 2.870 3.583; H -0.983 2.133 2.039; H -0.946 1.139 3.508; C 2.070 -1.383 -2.621; C 2.461 -1.158 -1.180; O 1.738 -0.082 -0.613; H 1.016 -1.660 -2.692; H 2.233 -0.480 -3.212; H 2.665 -2.191 -3.051; H 2.275 -2.058 -0.587; H 3.521 -0.901 -1.099; C 0.277 2.708 -2.408; C -0.718 2.638 -1.269; O -0.224 1.893 -0.189; H -0.110 3.338 -3.213; H 1.226 3.126 -2.067; H 0.468 1.713 -2.815; H -1.652 2.183 -1.621; H -0.950 3.646 -0.908"}}, {"species": "MoH(OEt)4", "name": "tetraethoxohydridomolybdenum", "formula": "C8H21MoO4", "spin": "doublet", "⟨S²⟩_in_ωB97M-V": 0.754, "starts_relaxed": {"by the learned potential": 64, "by DFT, until clearly higher": 2}, "in_PBE0-D3(BJ)": {"bonds_to_the_centre": [{"ligand": "H", "count": 1, "distances_Å": {"Mo–H": 1.691}, "bond_order": 0.82, "relaxed_force_constant_N_per_m": 207, "ligand's_intrinsic_charge_e": -0.19}, {"ligand": "OEt", "count": 1, "distances_Å": {"Mo–O": 1.901}, "bond_order": 0.87, "relaxed_force_constant_N_per_m": 341, "ligand's_intrinsic_charge_e": -0.36}, {"ligand": "OEt", "count": 1, "distances_Å": {"Mo–O": 1.887}, "bond_order": 0.89, "relaxed_force_constant_N_per_m": 337, "ligand's_intrinsic_charge_e": -0.34}, {"ligand": "OEt", "count": 1, "distances_Å": {"Mo–O": 1.911}, "bond_order": 0.84, "relaxed_force_constant_N_per_m": 328, "ligand's_intrinsic_charge_e": -0.37}, {"ligand": "OEt", "count": 1, "distances_Å": {"Mo–O": 1.835}, "bond_order": 0.99, "relaxed_force_constant_N_per_m": 404, "ligand's_intrinsic_charge_e": -0.28}], "angles_degrees": {"H–Mo–O": [80, 85, 115, 122], "O–Mo–O": [87, 98, 103, 124, 158]}, "centre's_charge_e": {"intrinsic": 1.54, "Bader": 2.37}, "centre's_intrinsic_spin_population": 0.93, "dipole_moment_D": 1.95, "highest_filled_level_eV": -5.48, "orbital_gap_eV": 3.82, "zero_point_energy_kJ_per_mol": 760.1, "entropy_at_298_K_J_per_mol_K": 595, "strongest_harmonic_infrared_bands_[cm⁻¹,km/mol]": [[1091, 393], [1122, 205], [1130, 329], [1915, 201], [3126, 188]], "atoms_Å": "Mo 0.000 0.000 0.000; H 0.220 0.132 1.672; C -2.136 3.216 -1.188; C -0.889 2.901 -0.391; O -0.981 1.620 0.170; H -2.088 4.233 -1.583; H -2.240 2.527 -2.029; H -3.026 3.131 -0.562; H -0.772 3.626 0.423; H -0.002 2.962 -1.030; C 1.860 -0.514 -3.023; C 2.239 0.438 -1.912; O 1.102 0.921 -1.224; H 1.175 -0.036 -3.726; H 1.380 -1.405 -2.614; H 2.749 -0.831 -3.572; H 2.745 1.319 -2.319; H 2.915 -0.053 -1.207; C 0.797 -3.056 1.676; C 1.830 -2.003 1.338; O 1.454 -1.217 0.237; H 1.143 -3.680 2.502; H 0.608 -3.697 0.813; H -0.147 -2.592 1.970; H 2.005 -1.355 2.205; H 2.786 -2.480 1.091; C -2.196 -0.657 -2.741; C -2.541 -0.830 -1.282; O -1.387 -1.091 -0.502; H -1.534 0.200 -2.883; H -1.697 -1.546 -3.130; H -3.104 -0.486 -3.323; H -3.210 -1.682 -1.138; H -3.030 0.065 -0.886"}}, {"species": "MeCHO", "name": "acetaldehyde", "formula": "C2H4O", "smiles": "CC=O", "spin": "singlet"}], "run_times": ["search over shapes, conformers and spins, with the learned potential OrbMol-v2, 3 runs (7 to 41 atoms): 18 to 675 s each on 4 vCPUs (AMD EPYC).", "PBE0-D3(BJ) relaxations and vibrations, in the DFT code, 2 runs (34 to 41 atoms): 1,598 to 2,056 s each on 16 vCPUs (AMD EPYC).", "single points in four functionals, with PBE0's charges and bond orders, in the DFT code, 3 runs (34 to 41 atoms): 357 to 550 s each on 16 vCPUs (AMD EPYC).", "PBE0-D3(BJ) relaxations and vibrations, in the DFT code (7 atoms): 23 s on 4 vCPUs (AMD EPYC).", "single points in four functionals, with PBE0's charges and bond orders, in the DFT code (7 atoms): 18 s on 4 vCPUs (AMD EPYC).", "PBE0 single points without and with spin–orbit coupling, in the DFT code, 3 runs (34 to 41 atoms): 210 to 324 s each on 16 vCPUs (AMD EPYC).", "PBE0 single points without and with spin–orbit coupling, in the DFT code (7 atoms): 4 s on 4 vCPUs (AMD EPYC).", "search for the saddle point, with the learned potential OrbMol-v2 (41 atoms): 3,190 s on 4 vCPUs (AMD EPYC).", "PBE0-D3(BJ) saddle search and vibrations, in the DFT code (41 atoms): 1,752 s on 16 vCPUs (AMD EPYC)."]}